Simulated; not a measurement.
{"formula": "MnSeO4", "space_group": "Cmcm", "property": "relaxed structure and formation energy", "method": {"name": "r²SCAN+U (U = 1.7 eV on Mn)", "program": "dft", "known_error": "On oxides and halides with a U in our tests, it missed measured formation enthalpies by 0.03 eV per atom and volumes by 1% on average. Its competing phases and elements may have used one too. Put on one zero, their energies agreed within 0.13 meV per atom in nine of ten, but about one magnetic run in fifty ended in another state."}, "notes": ["A learned potential took the relaxation's first steps, and DFT finished it. No distortion of lower symmetry was looked for, except any that an order of spins or orbitals brings, so the crystal may be unstable against one.", "The hull is built from a list of measured and predicted phases of these elements, in the same method. Most of those were relaxed by a learned potential and then loosely by DFT, which in a few left the potential's cell as it was.", "The energies of the metals with a U, and of O₂, F₂ and Cl₂, each have a shift that is fitted to measured formation enthalpies.", "A label such as O1 counts that element's sites, in the structure's order.", "The formation energy is relative to Mn's fitted energy, trigonal Se and O₂'s fitted energy.", "In our tests on oxides of divalent Mn or Ni, the gap in r²SCAN with a U was mostly too narrow, by up to 1.8 eV.", "r²SCAN+U can choose the wrong magnetic order, or give one to a crystal that really has none."], "values": {"formation_energy_eV_per_atom": -1.307, "energy_above_hull_meV_per_atom": 60, "band_gap_eV": 2.56, "gap_is_direct": false, "least_direct_gap_eV": 2.83, "density_g_per_cm3": 4.14, "volume_Å3_per_atom": 13.21, "magnetic_order": "antiferromagnetic", "kind_of_order_is_decided_in_this_method": true, "net_moment_μB_per_formula_unit": 0.0, "dimensions_of_bonding": 3, "is_polar": false, "nearest_neighbours_Å": {"Se–O": 1.63, "Mn–O": 2.1}, "neighbours": {"Mn": "6 O (2 at 2.10 and 4 at 2.24 Å) [MnO₆ octahedron, angles 79 to 101°]", "Se": "4 O (2 at 1.63 and 2 at 1.67 Å) [SeO₄ tetrahedron, angles 108 to 115°]", "O1": "1 Se at 1.63 Å and 1 Mn at 2.10 Å (Se–O–Mn 132°)", "O2": "1 Se at 1.67 Å and 2 Mn at 2.24 Å"}, "shortest_distances_of_other_pairs_Å": {"Mn–Mn": 3.41}, "lowest_mixture_of_other_formulas": [{"formula": "Mn(SeO3)2", "space_group": "P2_1/c", "share_of_atoms": 0.75, "formation_energy_eV_per_atom": -1.211, "structure_is_from": "the Materials Project"}, {"formula": "MnO2", "space_group": "P4_2/mnm", "share_of_atoms": 0.25, "formation_energy_eV_per_atom": -1.836, "structure_is_from": "the Materials Project"}], "energy_above_that_mixture_meV_per_atom": 60}, "measured": ["Measured: density 4.175 g/cm³ (α, NiSO4 type, X-ray density).", "Measured: density 4.311 g/cm³ (α, NiSO4 type, X-ray density).", "Measured on MnSeO4 (Pnma): volume 13.39 Å³/atom (diffraction)."], "structure": {"cell": {"a": 5.565, "b": 8.361, "c": 6.816}, "sites": [["Mn", "4a", 0, 0, 0], ["Se", "4c", 0, 0.3539, 0.25], ["O", "8f", 0, 0.2485, 0.0489], ["O", "8g", 0.2436, 0.4706, 0.25]], "relaxed_in": "r²SCAN+U (U = 1.7 eV on Mn)", "before_relaxation": {"source": "a calculated one from the Materials Project", "space_group": "Cmcm", "cell": {"a": 5.56, "b": 8.377, "c": 6.78}, "sites": [["Mn", "4a", 0, 0, 0], ["Se", "4c", 0, 0.3524, 0.25], ["O", "8f", 0, 0.246, 0.0474], ["O", "8g", 0.2451, 0.4695, 0.25]]}}, "notes_on_the_results": {"notes": ["Through its 6 O, Mn shares edges with 2 Mn, and corners with 6 Se. Through its 4 O, Se shares corners with 6 Mn.", "Another structure of this formula, a measured one (COD 1537317) in space group Pnma, is level with the crystal, and its volume is about 2% larger.", "The relaxed crystal is itself among the listed phases, one from the Materials Project, and the Materials Project or the COD lists a sample in its space group.", "Occupations of the d shells' natural orbitals, out of 1 for each spin, with U = 1.7 eV on Mn: Mn, majority 1.00 × 3, 0.99, 0.98 and minority 0.09, 0.07, 0.03, 0.02 × 2.", "The band gap is indirect, from the zone-boundary point k = (0.5, 0.5, 0.5) to Γ. The least direct gap lies at Γ. Here k is in the reciprocal axes of the conventional cell."]}, "run_times": {"relaxation_and_ground_state": ["r²SCAN+U single point, 13 runs (spin-polarised): from 10 s (12 atoms, 60 k-points, light settings) to 29 s (12 atoms, 240 k-points) on 4 vCPUs (AMD EPYC), summing to 3.7 min.", "r²SCAN+U single point (12 atoms, 240 k-points, spin-polarised): 11 s on 16 vCPUs (AMD EPYC).", "r²SCAN+U relaxation, 2 runs (12 atoms, spin-polarised): 8 s (60 k-points, 7 steps) and 17 s (240 k-points, 5 steps) on 16 vCPUs (AMD EPYC).", "r²SCAN+U single point with band energies, 2 runs (12 atoms, 240 k-points, spin-polarised): 12 s (bands at 31 k-points) and 22 s (bands at 117 k-points) on 16 vCPUs (AMD EPYC).", "Together these used 34 vCPU-minutes."]}}